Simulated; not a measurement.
{"formula": "Cu2MnSbO4", "space_group": "P-3m1", "property": "electric field gradients and quadrupole couplings", "method": {"name": "r²SCAN+U (U = 1.7 eV on Mn)", "program": "dft", "known_error": "In our tests on 74 crystals, none a known magnet or with a U, 83 quadrupole couplings lay typically 10% from the measured ones, but small ones can be far off, and in four salts with nearly degenerate d orbitals Fe's Mössbauer splittings were mostly 1.6 to 3 times too large."}, "notes": ["The gradients are for atoms at rest. Vzz is the tensor's principal value of largest size. A coupling is the size of eQVzz/h, for the isotope's tabulated quadrupole moment Q (Stone, IAEA, INDC(NDS)-0833, 2021). A site's number counts its element's sites in the structure's order.", "Spin–orbit coupling is left out, which can move the gradients at and beside Sb. In our tests it moved some heavy elements' by next to nothing, and Bi's in Bi₂Se₃ by over half.", "The gradients are those of the magnetic state, whose order, uneven filling of the orbitals or slight distortion can give a site a gradient or an asymmetry that the structure's symmetry forbids. Where it makes a site's atoms differ, the largest is given. An NQR line leaves out the hyperfine field of that order, which would split it.", "The remaining notes are on the crystal's structure and ground state.", "r²SCAN+U can choose the wrong magnetic order, or give one to a crystal that really has none."], "caution": "Some of these results are doubtful; see the notes after them.", "structure": {"cell": {"a": 3.323, "c": 11.58}, "sites": [["Cu", "2d", "1/3", "2/3", 0.2339], ["Mn", "1a", 0, 0, 0], ["Sb", "1b", 0, 0, 0.5], ["O", "2d", "1/3", "2/3", 0.0796], ["O", "2d", "1/3", "2/3", 0.392]], "relaxed_in": "r²SCAN+U (U = 1.7 eV on Mn)", "starting_structure": "a calculated one from the Alexandria database"}, "values": {"sites": {"Cu": {"Vzz_1e21_V_per_m2": -8.63, "asymmetry": 0.0, "Vzz_axis": "along c (towards a neighbouring O)", "isotope": "63Cu", "quadrupole_coupling_size_MHz": 45.9, "highest_NQR_line_MHz": 23.0}, "Mn": {"Vzz_1e21_V_per_m2": 4.18, "asymmetry": 0.0, "isotope": "55Mn", "quadrupole_coupling_size_MHz": 33.4, "highest_NQR_line_MHz": 10.0}, "Sb": {"Vzz_1e21_V_per_m2": 4.86, "asymmetry": 0.0, "isotope": "121Sb", "quadrupole_coupling_size_MHz": 63.8, "highest_NQR_line_MHz": 19.1}, "O1": {"Vzz_1e21_V_per_m2": -0.59, "asymmetry": 0.0, "isotope": "17O", "quadrupole_coupling_size_MHz": 0.365, "highest_NQR_line_MHz": 0.11}, "O2": {"Vzz_1e21_V_per_m2": 3.04, "asymmetry": 0.0, "isotope": "17O", "quadrupole_coupling_size_MHz": 1.88, "highest_NQR_line_MHz": 0.565}}}, "ground_state": {"method": "r²SCAN+U", "program": "dft", "energy_above_hull_meV_per_atom": 335, "magnetic_order": "ferromagnetic", "kind_of_order_is_decided_in_this_method": false}, "notes_on_the_results": {"notes": ["By Löwdin's projections, Cu's d orbitals hold 9.60 electrons, and dxy + dx²−y² − (dxz + dyz)/2 − dz² is +0.33, with z along the axis of Vzz. These counts move charge from anions to cations, so they compare only between sites with like neighbours, and to about 0.03 electron. A positive imbalance makes Vzz more positive, but uneven p orbitals, which aren't counted, often outweigh it.", "At Mn, Sb, O1 and O2, a coarser mesh of k-points may change the gradient by up to a quarter, or by 0.04 × 10²¹ V/m² where it is small.", "The remaining notes are on the crystal's structure and ground state.", "The magnetic order is undecided, since the lowest states are too close to rank with confidence.", "The Mn ions lie on a symmetry axis and, by a rough count from the net moment, may have their d level partly filled. Uniform strains that split it led to no clearly lower state, but no run started from a Jahn–Teller distortion that alternates from ion to ion. So r²SCAN+U could have missed a gap that needs such a distortion, or an order of the orbitals or charges.", "The electrons with a U may settle in several states, and this is the lowest that a search found in this cell.", "The crystal comes out as a metal with its U, which suits insulators: a U favours moments, and an order of charges or orbitals that would open a gap can be missed."]}, "run_times": {"this_property": ["r²SCAN+U single point with electric field gradients, 2 runs (8 atoms, spin-polarised): 42 s (1,800 k-points) and 55 s (4,116 k-points) on 16 vCPUs (AMD EPYC).", "r²SCAN+U single point (8 atoms, 900 k-points, spin-polarised): 25 s on 16 vCPUs (AMD EPYC).", "Together these used 33 vCPU-minutes."]}}